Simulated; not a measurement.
{"series": "Selective deposition: HfCl₄ [hafnium tetrachloride] on a layer of each inhibitor on amorphous HfO₂ with 6.7 F per nm²", "what_changes": "the inhibitor", "about": "These values are gathered from the members' own records, and the series may have further members that aren't given here. A pair of members is compared in the methods that have both. The methods disagree on it if two put it in opposite orders, each by more than any stated margin, and it's otherwise too close to tell if one is within that margin. Signs are counted likewise. A percentage is null where the mean size is within the margin. Agreement between methods doesn't show that they're right.", "quantities": [{"quantity": "the whole precursor's adsorption energy on the full layer, in eV", "methods_and_checks": ["Plane-wave PAW DFT on slabs in the DFT code. Learned potentials proposed the structures, r²SCAN+rVV10 converged them, and any other method is a single point on those. Energies have no zero-point terms. Each member has the fastest of its searched reactions, by transition-state theory at 250 °C and 10 Pa, so the sort can change along the series. A product can fall back until its by-product leaves, or until a further step uses it up, which is assumed to take a second. An H atom that splits off an arriving molecule on a metal is assumed not to return. The layer is one packing in a small periodic cell, on an ideal slab, and a missing molecule repeats in every cell. A real layer has a range of gaps, and boundaries and dirt, and can spread aside to make room. A co-reactant can also change it, as by hydrolysing a silane's remaining ligands. So these numbers don't say whether a real film grows. No barrier in a layer has been checked against a measurement. Forty cases on layers were searched again, from another seed and with twice the effort. In r²SCAN+rVV10, 76 bound states moved by 0.06 eV on average (5% of the binding), and three were lower by 0.2 to 0.9 eV. 126 reactions' tops moved by 0.15 eV (13% of their mean distance from the gas's level): 12 were lower by 0.2 to 1.3 eV, and 14 higher by 0.2 to 1.0. So the fastest rate at 250 °C moved over a hundredfold on 17 of 75 faces. Both searches share their potentials and their rules for sites, and can miss the same path. These are calculated steps on ideal slabs, and no forecast of whether or where a film grows, even where the methods agree. A rule that we built on such steps called 22 of 50 published cases of selective deposition rightly (44%), where always saying “no selectivity” gets 25."], "members": [{"member": "BuSH [butanethiol]", "r²SCAN+rVV10": -1.36, "rev-vdW-DF2": -1.16, "optB88-vdW": -1.35, "HSE06-D3(BJ)": -1.6, "ωB97M-V": -1.45}, {"member": "aniline", "r²SCAN+rVV10": -0.55, "rev-vdW-DF2": -0.45, "optB88-vdW": -0.69, "HSE06-D3(BJ)": -0.68, "ωB97M-V": -0.63}], "agreement": {"margin": 0.1, "all methods": {"on_each_member's_sign": {"agree": 2, "disagree": 0}, "on_each_pair's_order": {"agree": 1, "disagree": 0}}, "rev-vdW-DF2 against r²SCAN+rVV10": {"on_each_member's_sign": {"agree": 2, "disagree": 0}, "on_each_pair's_order": {"agree": 1, "disagree": 0}, "mean_difference": 0.15, "mean_absolute_difference_as_percent_of_the_mean_size": 15.7, "mean_absolute_difference_in_changes_between_members_as_percent_of_their_mean_size": 12.3}, "optB88-vdW against r²SCAN+rVV10": {"on_each_member's_sign": {"agree": 2, "disagree": 0}, "on_each_pair's_order": {"agree": 1, "disagree": 0}, "mean_difference": -0.065, "mean_absolute_difference_as_percent_of_the_mean_size": 7.9, "mean_absolute_difference_in_changes_between_members_as_percent_of_their_mean_size": 18.5}, "HSE06-D3(BJ) against r²SCAN+rVV10": {"on_each_member's_sign": {"agree": 2, "disagree": 0}, "on_each_pair's_order": {"agree": 1, "disagree": 0}, "mean_difference": -0.185, "mean_absolute_difference_as_percent_of_the_mean_size": 19.4, "mean_absolute_difference_in_changes_between_members_as_percent_of_their_mean_size": 13.6}, "ωB97M-V against r²SCAN+rVV10": {"on_each_member's_sign": {"agree": 2, "disagree": 0}, "on_each_pair's_order": {"agree": 1, "disagree": 0}, "mean_difference": -0.085, "mean_absolute_difference_as_percent_of_the_mean_size": 8.9, "mean_absolute_difference_in_changes_between_members_as_percent_of_their_mean_size": 1.2}}}, {"quantity": "the energy of the fastest reaction's top on the full layer, from the reactants, in eV", "methods_and_checks": ["Plane-wave PAW DFT on slabs in the DFT code. Learned potentials proposed the structures, r²SCAN+rVV10 converged them, and any other method is a single point on those. Energies have no zero-point terms. Each member has the fastest of its searched reactions, by transition-state theory at 250 °C and 10 Pa, so the sort can change along the series. A product can fall back until its by-product leaves, or until a further step uses it up, which is assumed to take a second. An H atom that splits off an arriving molecule on a metal is assumed not to return. The layer is one packing in a small periodic cell, on an ideal slab, and a missing molecule repeats in every cell. A real layer has a range of gaps, and boundaries and dirt, and can spread aside to make room. A co-reactant can also change it, as by hydrolysing a silane's remaining ligands. So these numbers don't say whether a real film grows. No barrier in a layer has been checked against a measurement. Forty cases on layers were searched again, from another seed and with twice the effort. In r²SCAN+rVV10, 76 bound states moved by 0.06 eV on average (5% of the binding), and three were lower by 0.2 to 0.9 eV. 126 reactions' tops moved by 0.15 eV (13% of their mean distance from the gas's level): 12 were lower by 0.2 to 1.3 eV, and 14 higher by 0.2 to 1.0. So the fastest rate at 250 °C moved over a hundredfold on 17 of 75 faces. Both searches share their potentials and their rules for sites, and can miss the same path. These are calculated steps on ideal slabs, and no forecast of whether or where a film grows, even where the methods agree. A rule that we built on such steps called 22 of 50 published cases of selective deposition rightly (44%), where always saying “no selectivity” gets 25."], "members": [{"member": "BuSH [butanethiol]", "note": "[C₄H₉S]* + HfCl₄ → Cl* + [C₄H₉S]HfCl₃, where the inhibitor's group is in square brackets.", "r²SCAN+rVV10": -0.85, "rev-vdW-DF2": -0.62, "optB88-vdW": -0.83, "HSE06-D3(BJ)": -1.06, "ωB97M-V": -0.97}, {"member": "aniline", "note": "F* + HfCl₄ → Cl* + HfFCl₃. Its top is a constrained structure, and no saddle.", "r²SCAN+rVV10": -0.09, "rev-vdW-DF2": 0.09, "optB88-vdW": -0.16, "HSE06-D3(BJ)": -0.22, "ωB97M-V": -0.2}], "agreement": {"margin": 0.1, "all methods": {"on_each_member's_sign": {"agree": 1, "disagree": 0, "too_close_to_tell": 1}, "on_each_pair's_order": {"agree": 1, "disagree": 0}}, "rev-vdW-DF2 against r²SCAN+rVV10": {"on_each_member's_sign": {"agree": 1, "disagree": 0, "too_close_to_tell": 1}, "on_each_pair's_order": {"agree": 1, "disagree": 0}, "mean_difference": 0.205, "mean_absolute_difference_as_percent_of_the_mean_size": 43.6, "mean_absolute_difference_in_changes_between_members_as_percent_of_their_mean_size": 6.6}, "optB88-vdW against r²SCAN+rVV10": {"on_each_member's_sign": {"agree": 1, "disagree": 0, "too_close_to_tell": 1}, "on_each_pair's_order": {"agree": 1, "disagree": 0}, "mean_difference": -0.025, "mean_absolute_difference_as_percent_of_the_mean_size": 9.6, "mean_absolute_difference_in_changes_between_members_as_percent_of_their_mean_size": 11.8}, "HSE06-D3(BJ) against r²SCAN+rVV10": {"on_each_member's_sign": {"agree": 1, "disagree": 0, "too_close_to_tell": 1}, "on_each_pair's_order": {"agree": 1, "disagree": 0}, "mean_difference": -0.17, "mean_absolute_difference_as_percent_of_the_mean_size": 36.2, "mean_absolute_difference_in_changes_between_members_as_percent_of_their_mean_size": 10.5}, "ωB97M-V against r²SCAN+rVV10": {"on_each_member's_sign": {"agree": 1, "disagree": 0, "too_close_to_tell": 1}, "on_each_pair's_order": {"agree": 1, "disagree": 0}, "mean_difference": -0.115, "mean_absolute_difference_as_percent_of_the_mean_size": 24.5, "mean_absolute_difference_in_changes_between_members_as_percent_of_their_mean_size": 1.3}}}, {"quantity": "the whole precursor's adsorption energy on the layer with one molecule missing, in eV", "methods_and_checks": ["Plane-wave PAW DFT on slabs in the DFT code. Learned potentials proposed the structures, r²SCAN+rVV10 converged them, and any other method is a single point on those. Energies have no zero-point terms. Each member has the fastest of its searched reactions, by transition-state theory at 250 °C and 10 Pa, so the sort can change along the series. A product can fall back until its by-product leaves, or until a further step uses it up, which is assumed to take a second. An H atom that splits off an arriving molecule on a metal is assumed not to return. The layer is one packing in a small periodic cell, on an ideal slab, and a missing molecule repeats in every cell. A real layer has a range of gaps, and boundaries and dirt, and can spread aside to make room. A co-reactant can also change it, as by hydrolysing a silane's remaining ligands. So these numbers don't say whether a real film grows. No barrier in a layer has been checked against a measurement. Forty cases on layers were searched again, from another seed and with twice the effort. In r²SCAN+rVV10, 76 bound states moved by 0.06 eV on average (5% of the binding), and three were lower by 0.2 to 0.9 eV. 126 reactions' tops moved by 0.15 eV (13% of their mean distance from the gas's level): 12 were lower by 0.2 to 1.3 eV, and 14 higher by 0.2 to 1.0. So the fastest rate at 250 °C moved over a hundredfold on 17 of 75 faces. Both searches share their potentials and their rules for sites, and can miss the same path. These are calculated steps on ideal slabs, and no forecast of whether or where a film grows, even where the methods agree. A rule that we built on such steps called 22 of 50 published cases of selective deposition rightly (44%), where always saying “no selectivity” gets 25."], "members": [{"member": "BuSH [butanethiol]", "r²SCAN+rVV10": -1.22, "rev-vdW-DF2": -0.99, "optB88-vdW": -1.26, "HSE06-D3(BJ)": -1.35, "ωB97M-V": -1.31}, {"member": "aniline", "note": "It binds more strongly beyond a barrier to its entry.", "r²SCAN+rVV10": -1.38, "rev-vdW-DF2": -1.02, "optB88-vdW": -1.26, "HSE06-D3(BJ)": -1.66, "ωB97M-V": -1.54}], "agreement": {"margin": 0.1, "all methods": {"on_each_member's_sign": {"agree": 2, "disagree": 0}, "on_each_pair's_order": {"agree": 0, "disagree": 0, "too_close_to_tell": 1}}, "rev-vdW-DF2 against r²SCAN+rVV10": {"on_each_member's_sign": {"agree": 2, "disagree": 0}, "on_each_pair's_order": {"agree": 0, "disagree": 0, "too_close_to_tell": 1}, "mean_difference": 0.295, "mean_absolute_difference_as_percent_of_the_mean_size": 22.7, "mean_absolute_difference_in_changes_between_members_as_percent_of_their_mean_size": 81.2}, "optB88-vdW against r²SCAN+rVV10": {"on_each_member's_sign": {"agree": 2, "disagree": 0}, "on_each_pair's_order": {"agree": 0, "disagree": 0, "too_close_to_tell": 1}, "mean_difference": 0.04, "mean_absolute_difference_as_percent_of_the_mean_size": 6.2, "mean_absolute_difference_in_changes_between_members_as_percent_of_their_mean_size": 100.0}, "HSE06-D3(BJ) against r²SCAN+rVV10": {"on_each_member's_sign": {"agree": 2, "disagree": 0}, "on_each_pair's_order": {"agree": 1, "disagree": 0}, "mean_difference": -0.205, "mean_absolute_difference_as_percent_of_the_mean_size": 15.8, "mean_absolute_difference_in_changes_between_members_as_percent_of_their_mean_size": 93.7}, "ωB97M-V against r²SCAN+rVV10": {"on_each_member's_sign": {"agree": 2, "disagree": 0}, "on_each_pair's_order": {"agree": 1, "disagree": 0}, "mean_difference": -0.125, "mean_absolute_difference_as_percent_of_the_mean_size": 9.6, "mean_absolute_difference_in_changes_between_members_as_percent_of_their_mean_size": 43.8}}}, {"quantity": "the energy of the fastest reaction's top on the layer with one molecule missing, from the reactants, in eV", "methods_and_checks": ["Plane-wave PAW DFT on slabs in the DFT code. Learned potentials proposed the structures, r²SCAN+rVV10 converged them, and any other method is a single point on those. Energies have no zero-point terms. Each member has the fastest of its searched reactions, by transition-state theory at 250 °C and 10 Pa, so the sort can change along the series. A product can fall back until its by-product leaves, or until a further step uses it up, which is assumed to take a second. An H atom that splits off an arriving molecule on a metal is assumed not to return. The layer is one packing in a small periodic cell, on an ideal slab, and a missing molecule repeats in every cell. A real layer has a range of gaps, and boundaries and dirt, and can spread aside to make room. A co-reactant can also change it, as by hydrolysing a silane's remaining ligands. So these numbers don't say whether a real film grows. No barrier in a layer has been checked against a measurement. Forty cases on layers were searched again, from another seed and with twice the effort. In r²SCAN+rVV10, 76 bound states moved by 0.06 eV on average (5% of the binding), and three were lower by 0.2 to 0.9 eV. 126 reactions' tops moved by 0.15 eV (13% of their mean distance from the gas's level): 12 were lower by 0.2 to 1.3 eV, and 14 higher by 0.2 to 1.0. So the fastest rate at 250 °C moved over a hundredfold on 17 of 75 faces. Both searches share their potentials and their rules for sites, and can miss the same path. These are calculated steps on ideal slabs, and no forecast of whether or where a film grows, even where the methods agree. A rule that we built on such steps called 22 of 50 published cases of selective deposition rightly (44%), where always saying “no selectivity” gets 25."], "members": [{"member": "BuSH [butanethiol]", "note": "F* + HfCl₄ → Cl* + HfFCl₃. Somewhere on its path other bonds changed too, or an inhibitor was pushed up.", "r²SCAN+rVV10": -0.61, "rev-vdW-DF2": -0.43, "optB88-vdW": -0.65, "HSE06-D3(BJ)": -0.82, "ωB97M-V": -0.67}, {"member": "aniline", "note": "F* + HfCl₄ → Cl* + HfFCl₃. Somewhere on its path other bonds changed too, or an inhibitor was pushed up.", "r²SCAN+rVV10": -1.36, "rev-vdW-DF2": -0.99, "optB88-vdW": -1.23, "HSE06-D3(BJ)": -1.63, "ωB97M-V": -1.51}], "agreement": {"margin": 0.1, "all methods": {"on_each_member's_sign": {"agree": 2, "disagree": 0}, "on_each_pair's_order": {"agree": 1, "disagree": 0}}, "rev-vdW-DF2 against r²SCAN+rVV10": {"on_each_member's_sign": {"agree": 2, "disagree": 0}, "on_each_pair's_order": {"agree": 1, "disagree": 0}, "mean_difference": 0.275, "mean_absolute_difference_as_percent_of_the_mean_size": 27.9, "mean_absolute_difference_in_changes_between_members_as_percent_of_their_mean_size": 25.3}, "optB88-vdW against r²SCAN+rVV10": {"on_each_member's_sign": {"agree": 2, "disagree": 0}, "on_each_pair's_order": {"agree": 1, "disagree": 0}, "mean_difference": 0.045, "mean_absolute_difference_as_percent_of_the_mean_size": 8.6, "mean_absolute_difference_in_changes_between_members_as_percent_of_their_mean_size": 22.7}, "HSE06-D3(BJ) against r²SCAN+rVV10": {"on_each_member's_sign": {"agree": 2, "disagree": 0}, "on_each_pair's_order": {"agree": 1, "disagree": 0}, "mean_difference": -0.24, "mean_absolute_difference_as_percent_of_the_mean_size": 24.4, "mean_absolute_difference_in_changes_between_members_as_percent_of_their_mean_size": 8.0}, "ωB97M-V against r²SCAN+rVV10": {"on_each_member's_sign": {"agree": 2, "disagree": 0}, "on_each_pair's_order": {"agree": 1, "disagree": 0}, "mean_difference": -0.105, "mean_absolute_difference_as_percent_of_the_mean_size": 10.7, "mean_absolute_difference_in_changes_between_members_as_percent_of_their_mean_size": 12.0}}}]}